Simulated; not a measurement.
{"formula": "BiMn2O6", "space_group": "P-31m", "property": "magnetocrystalline anisotropy and orbital moments", "method": {"name": "r²SCAN with spin–orbit coupling, in the projected form, by second variation, without the spins' canting", "program": "dft", "known_error": "On insulators with first-row d³ or high-spin d⁵ ions in our tests, it missed the measured anisotropy by up to 0.35 meV per magnetic atom. On eight of those in the DFT code, second variation missed by up to 0.13 meV, which was half of that crystal's measured value, and gave the wrong sign for one with a tiny anisotropy. r²SCAN has no unique form for spins that can tilt. On 60 random magnets with small cells, in the DFT code but with older PAW data and coarser k-meshes, the spin–orbit part in its multicollinear form, which we trust less, differed from the projected form's by a median of 21%, and had the other sign for 6."}, "notes": ["These values belong to the calculated collinear order, which may well not be the real one, and another order would have others.", "With so heavy an element, second variation can be a third off a self-consistent result.", "An element's sites are numbered as they come in the structure.", "The remaining notes are on the crystal's structure and ground state.", "In our tests on oxides, the gap in r²SCAN with a U missed measured ones by 0.5 eV on average, and was about as often too wide as too narrow.", "r²SCAN+U can choose the wrong magnetic order, or give one to a crystal that really has none."], "caution": "Some of these results are doubtful; see the notes after them.", "values": {"anisotropy_constant_MJ_per_m3": -0.21, "anisotropy_energy_meV_per_magnetic_atom": -0.066, "easy_plane_at_right_angles_to": "c", "direction_is_clear_of_the_known_error": false, "orbital_moments_μB": {"spins along c": {"Mn": -0.019, "O2": 0.003}, "spins along [1 −1 0]": {"Mn": -0.016, "O2": 0.002}}}, "structure": {"cell": {"a": 4.956, "c": 9.423}, "sites": [["Bi", "1a", 0, 0, 0], ["Bi", "1b", 0, 0, 0.5], ["Mn", "4h", "1/3", "2/3", 0.2579], ["O", "6k", 0.3538, 0, 0.3701], ["O", "6k", 0.3807, 0, 0.8508]], "relaxed_in": "r²SCAN+U (U = 1.7 eV on Mn)", "starting_structure": "a calculated one from the Alexandria database"}, "ground_state": {"method": "r²SCAN+U", "program": "dft", "energy_above_hull_meV_per_atom": 0, "magnetic_order": "antiferromagnetic"}, "notes_on_the_results": {"notes": ["In the calculated order, spins are parallel out to 2.86 Å, and opposed in all of the Mn–Mn pairs at 4.56 Å and in none at 4.86 Å. The real crystal's pattern can be another.", "Spin–orbit coupling is added to the collinear state by second variation. In r²SCAN the spin moments within atomic spheres are Mn ±2.44, O2 ±0.03 μB. This calculation leaves out the U, so its moments and gap differ from the ground state's. Without spin–orbit coupling, and on a rough k-mesh, the gap is about 0.5 eV.", "The spins come out lying in the plane at right angles to c. Along c they cost 0.066 meV per magnetic atom more, so K = −0.212 MJ/m³, to within about 0.002 from the k-points and their smearing. In our tests on insulators semilocal functionals have missed by as much as this K, so which direction is easiest is in some doubt.", "In meV per magnetic atom, the energy along [1 −1 0] less that along c is made of +0.026 from spin–orbit coupling in second variation and −0.092 from the dipolar fields between the atoms (without a sample's shape). Half the change in each element's spin–orbit energy is Bi −0.038, Mn +0.065, O −0.001. That splits what two elements cause together equally between them, and would add up to the first part if second order were exact.", "Orbital moments are means over a site's atoms, projected on orthogonalised (Löwdin) atomic orbitals, in second variation, and positive where parallel to the atom's spin.", "The dipolar part is summed over the spin density of the run without spin–orbit coupling. It leaves out each atom's field on itself, taking an atom to be all the points that lie nearest to it. With touching spheres as the atoms, it would be −0.090 meV per magnetic atom, in place of −0.092.", "In its projected form, r²SCAN sees the spin density only along the direction that is being tested, so a tilt of the spins away from that direction has no exchange field. Symmetry lets the spins cant when they lie along some of these directions. The projected form leaves out the energy of that canting, which can exceed the whole anisotropy, and reverse its sign. Second variation in the multicollinear form, which includes canting but can also give an ion a false anisotropy, above all one of spin ½, would make the whole energy along [1 −1 0] less that along c −0.073 meV per magnetic atom, in place of −0.066.", "The finest k-mesh has 384 points, with a smearing of 0.05 eV. The directions are compared by their free energies at that smearing. The PAW data and the cutoff, of 594 eV, are the defaults of the DFT code.", "The anisotropy is for 0 K, and includes the dipolar energy. We haven't tested the orbital moments against measurements. The anisotropy belongs to the distorted crystal, and can be quite different in space group P-31m, with which the relaxation began.", "The remaining notes are on the crystal's structure and ground state.", "The crystal's relaxation began in space group P-31m with 9 atoms in the primitive cell, and didn't keep that symmetry.", "Against the structure on which the magnetic orders were first compared, the lowest one's relaxation shifts atoms by up to 0.12 Å.", "The ground state's band edges weren't searched for again with spin–orbit coupling, so its gap with that may be too wide."]}, "run_times": {"this_property": ["r²SCAN single point (36 atoms, 48 k-points, spin-polarised): 23 s on 8 vCPUs (Intel Xeon).", "NumPy and SciPy, dipolar sum over the spin density: 32 s on 8 vCPUs (Intel Xeon).", "r²SCAN single point with force-theorem magnetic anisotropy, continued from the converged state, 2 runs (36 atoms, 48 k-points, 384-point k-mesh for the non-self-consistent bands, spin-polarised): 3.5 to 5.7 min each on 8 vCPUs (Intel Xeon).", "Together these used 81 vCPU-minutes."]}}